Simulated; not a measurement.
{"formula": "La8Co3Rh", "space_group": "Cm", "property": "relaxed structure and formation energy", "method": {"name": "r²SCAN", "program": "dft", "known_error": "On alloys and other crystals with few anions or none in our tests, it missed measured formation enthalpies by 0.05 eV per atom and volumes by 1.5% on average. Its competing phases and elements may have used any of our builds. Put on one zero, their energies agreed within 0.13 meV per atom in nine of ten, but about one magnetic run in fifty ended in another state."}, "notes": ["A learned potential took the relaxation's first steps, and DFT finished it. No distortion of lower symmetry was looked for, except any that an order of spins or orbitals brings, so the crystal may be unstable against one.", "The hull is built from a list of measured and predicted phases of these elements, in the same method. Most of those were relaxed by a learned potential and then loosely by DFT, which in a few left the potential's cell as it was.", "In our tests the cohesive energies of 22 transition metals missed by 0.4 eV per atom on average, and a compound carries its elements' errors in proportion.", "The states at the Fermi level are averaged over about 0.1 eV.", "A label such as La1 counts that element's sites, in the structure's order.", "The formation energy is relative to double hcp La, ferromagnetic fcc Co (lower in r²SCAN than its usual form) and fcc Rh.", "Our list of phases has no other structure of this formula, so none was compared.", "r²SCAN puts the magnetic metals Cr, Fe and Co too low in energy beside many of their compounds, so one that has been made can seem unstable, most of all where that element is among its competing phases. In our tests, the formation energies of CoSb, Co₂P, Zr₂Co, HfCo₂, FeGe, FeSi and Cr₃Si lay about 0.1 to 0.2 eV per atom above measured ones, but those of Pt's alloys with Cr or Fe (CrPt₃, FePt, FePt₃ and Fe₃Pt) lay about as far below."], "structure": {"cell": {"a": 16.814, "b": 5.578, "c": 8.95, "beta": 108.33}, "sites": [["La", "2a", 0, 0, 0], ["La", "2a", 0.1002, 0, 0.6716], ["La", "2a", 0.2053, 0, 0.3613], ["La", "2a", 0.3071, 0, 1.0083], ["La", "2a", 0.4313, 0, 0.6889], ["La", "2a", 0.54, 0, 0.3174], ["La", "2a", 0.7751, 0, 0.706], ["La", "2a", 0.8847, 0, 0.3476], ["Co", "2a", 0.0554, 0, 0.3193], ["Co", "2a", 0.261, 0, 0.7193], ["Co", "2a", 0.9511, 0, 0.7181], ["Rh", "2a", 0.3665, 0, 0.3272]], "relaxed_in": "r²SCAN", "before_relaxation": {"source": "a calculated one from the Alexandria database", "space_group": "Cm", "cell": {"a": 16.878, "b": 5.619, "c": 8.946, "beta": 108.43}, "sites": [["La", "2a", 0, 0, 0], ["La", "2a", 0.0995, 0, 0.6609], ["La", "2a", 0.2104, 0, 0.355], ["La", "2a", 0.312, 0, 0.9998], ["La", "2a", 0.4335, 0, 0.6824], ["La", "2a", 0.5432, 0, 0.3138], ["La", "2a", 0.7762, 0, 0.6936], ["La", "2a", 0.8853, 0, 0.3413], ["Co", "2a", 0.0523, 0, 0.3138], ["Co", "2a", 0.2635, 0, 0.7016], ["Co", "2a", 0.9489, 0, 0.7028], ["Rh", "2a", 0.3711, 0, 0.3227]]}}, "values": {"formation_energy_eV_per_atom": -0.059, "energy_above_hull_meV_per_atom": 143, "cohesive_energy_eV_per_atom": 4.31, "band_gap_eV": 0.0, "states_at_fermi_level_per_eV_per_atom": 0.73, "unenhanced_sommerfeld_coefficient_mJ_per_K2_per_mol_of_atoms": 1.72, "density_g_per_cm3": 5.8, "volume_Å3_per_atom": 33.2, "magnetic_order": "none", "dimensions_of_bonding": 3, "is_polar": true, "nearest_neighbours_Å": {"La–Co": 2.4, "La–Rh": 2.71}, "neighbours": {"La1": "2 Co at 2.40 and 2.71 Å (180° apart) and 7 La at 3.82 to 3.92 Å", "La2": "3 Co (1 at 2.60, 1 at 2.67 and 1 at 3.00 Å, the nearest two 163° apart) and 10 La at 3.73 to 4.10 Å", "La3": "2 Co at 2.43 and 3.04 Å, 1 Rh at 2.82 Å and 10 La at 3.73 to 4.14 Å", "La4": "1 Co at 2.46 Å, 1 Rh at 2.71 Å (Co–La–Rh 177°) and 8 La at 3.80 to 4.04 Å", "La5": "3 Co (2 at 2.81 and 1 at 2.96 Å), 1 Rh at 3.07 Å and 10 La at 3.85 to 4.04 Å", "La6": "2 Co at 2.80 Å, 1 Rh at 2.95 Å and 9 La at 3.87 to 4.10 Å", "La7": "3 Co (2 at 2.80 and 1 at 2.93 Å) and 9 La at 3.80 to 4.05 Å", "La8": "2 Rh at 2.81 Å, 2 Co at 2.96 and 3.15 Å and 11 La at 3.86 to 4.17 Å", "Co1, Co2 and Co3": "6 La at 2.40 to 3.15 Å [octahedron, uneven bonds, angles 81 to 99°]", "Rh": "6 La at 2.71 to 3.07 Å [octahedron, uneven bonds, angles 85 to 95°]"}, "lowest_mixture_of_other_formulas": [{"formula": "La4Co", "space_group": "I4_1/amd", "share_of_atoms": 0.37, "formation_energy_eV_per_atom": -0.05, "structure_is_from": "Alexandria"}, {"formula": "LaCo", "space_group": "P6_3/mmc", "share_of_atoms": 0.352, "formation_energy_eV_per_atom": -0.07, "structure_is_from": "our own calculations"}, {"formula": "La7Rh3", "space_group": "P6_3mc", "share_of_atoms": 0.278, "formation_energy_eV_per_atom": -0.572, "structure_is_from": "the Materials Project"}], "energy_above_that_mixture_meV_per_atom": 143}, "notes_on_the_results": {"notes": ["No lower state came from starting with parallel or opposed spins."]}, "run_times": {"relaxation_and_ground_state": ["The learned potential PET-OMat, first guess at the structure, which DFT may not use (12 atoms): 8 s on 4 vCPUs (AMD EPYC).", "r²SCAN single point, 2 runs (12 atoms): 50 s (100 k-points, light settings) and 5.8 min (30 k-points, spin-polarised) on 4 vCPUs (Intel Xeon).", "r²SCAN single point, 12 runs (12 atoms): from 40 s (225 k-points) to 2.9 min (100 k-points, spin-polarised, light settings) on 16 vCPUs (Intel Xeon), summing to 21 min.", "r²SCAN relaxation (12 atoms, 120 k-points, 7 steps): 56 s on 16 vCPUs (Intel Xeon).", "r²SCAN single point with band energies (12 atoms, 135 k-points, bands at 164 k-points): 66 s on 16 vCPUs (Intel Xeon).", "Together these used 6.5 vCPU-hours."]}}